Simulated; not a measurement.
{"formula": "Ag3VO4", "space_group": "I-42m", "property": "effective masses", "method": {"name": "r²SCAN without spin–orbit coupling or phonons, as the bare bands' conductivity masses, averaged over each edge's carriers at 300 K", "program": "The DFT code and BoltzTraP2 26.3.1"}, "notes": ["A carrier's mass is the harmonic mean over directions.", "The distance to the next band is the least at one k-point, among the states within 0.1 eV of the edge.", "Coordinates of k are in the reciprocal axes of the conventional cell.", "The remaining notes are on the crystal's structure and ground state.", "A real form can lie above another if it is made at high pressure or temperature. DFT can also misrank two forms, as r²SCAN puts rutile above anatase, and hcp Co above bcc.", "r²SCAN puts Cu's and Ag's filled d levels too high, so such a compound's gap is typically 0.8 to 1.5 eV too narrow, and can close."], "caution": "Some of these results are doubtful; see the notes after them.", "structure": {"cell": {"a": 4.975, "c": 9.804}, "sites": [["Ag", "2a", 0, 0, 0], ["Ag", "4d", 0, 0.5, 0.25], ["V", "2b", 0, 0, 0.5], ["O", "8i", 0.2003, 0.2003, 0.3988]], "relaxed_in": "r²SCAN", "starting_structure": "a measured one from the Crystallography Open Database"}, "values": {"electron_mass_mₑ": 0.68, "electron_masses_by_direction_mₑ": {"in the ab plane": 0.69, "along c": 0.68}, "electron_density_of_states_mass_mₑ": 0.68, "effective_density_of_conduction_states_at_300_K_per_cm3": 1.4e+19, "conduction_bottom_at": "Γ", "distance_to_the_next_conduction_band_eV": 1.51, "hole_mass_mₑ": 1.8, "hole_masses_by_direction_mₑ": {"in the ab plane": 1.6, "along c": 2.8}, "hole_density_of_states_mass_mₑ": 4.4, "effective_density_of_valence_states_at_300_K_per_cm3": 2.3e+20, "valence_top_at": "near k = (0.46, 0, 0)", "distance_to_the_next_valence_band_eV": 0.44}, "ground_state": {"method": "r²SCAN", "program": "dft", "energy_above_hull_meV_per_atom": 37, "magnetic_order": "none"}, "notes_on_the_results": {"notes": ["The gap of these bands, 0.86 eV, is well under HSE06's with spin–orbit coupling, 1.99, so their edges may be other states than the real ones, or have other shapes.", "The remaining notes are on the crystal's structure and ground state.", "The crystal lies 37 meV per atom above another structure of this formula, a measured one (COD 4001677) in space group C2/c."], "on_the_method": {"known_error": "These bands' gap is far from HSE06's, which our tests don't cover, and a light band's mass can then be off by a factor of two or more."}}, "run_times": {"this_property": ["r²SCAN single point with band energies, 2 runs (8 atoms, 200 k-points): 10 s (bands at 50 k-points) and 19 s (bands at 203 k-points) on 4 vCPUs (AMD EPYC).", "r²SCAN single point with band energies, 3 runs (8 atoms, 200 k-points): from 10 s (bands at 258 k-points) to 13 s (bands at 320 k-points) on 16 vCPUs (AMD EPYC), summing to 34 s.", "BoltzTraP2, band interpolation and Boltzmann transport (8 atoms, 4 bands, 471 irreducible k-points): 7 s on 4 vCPUs (AMD EPYC).", "Together these used 11 vCPU-minutes."]}}